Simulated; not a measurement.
{"formula": "MnCo5", "space_group": "P4/mmm", "property": "magnetic ground state among collinear orders", "method": {"name": "r²SCAN", "program": "dft", "known_error": "On metals of V to Ni other than oxides and halides in our tests, it told rightly whether a magnet has a net moment or is an antiferromagnet in 82 of 96, made strong magnets' net moments 14% too large on average, and gave moments to 13 of 22 that have no magnetic order. Its competing phases and elements may have used any of our builds. Put on one zero, their energies agreed within 0.13 meV per atom in nine of ten, but about one magnetic run in fifty ended in another state."}, "notes": ["The moments are spins alone, and a site's is that within a sphere whose radius is about 0.4 of its atom's shortest bond.", "A label such as Co1 counts that element's sites, in the structure's order.", "Moments that are too large can reverse the polarisation's sign, as they do in iron.", "r²SCAN puts the magnetic metals Cr, Fe and Co too low in energy beside many of their compounds, so one that has been made can seem unstable, most of all where that element is among its competing phases.", "In our tests r²SCAN made most magnetic metals' net moments too large, a few by over half. A weak moment can be several times too large, and even a large one may not be real."], "caution": "Some of these results are doubtful; see the notes after them.", "values": {"magnetic_order": "ferromagnetic", "kind_of_order_is_decided_in_this_method": true, "net_moment_μB_per_formula_unit": 12.88, "magnetisation_T": 2.2, "site_moments_μB": {"Mn": 3.38, "Co1": 2.06, "Co2": 2.09, "Co3": 1.93}, "spin_polarisation_at_fermi_level_percent": -71, "list_of_orders": [{"order": "parallel spins", "energy_meV_per_magnetic_atom": 0}, {"order": "parallel spins on Mn, Co2 and Co3 with Co1 opposed", "energy_meV_per_magnetic_atom": 186}, {"order": "Co opposed to Mn (spins opposed in none of the Co2–Co3 pairs at 2.42 Å, none of the Co1–Co2 pairs at 2.44 Å, all of the Co3–Mn pairs at 2.51 Å and none of the Co1–Co3 pairs at 2.76 Å)", "energy_meV_per_magnetic_atom": 190}, {"order": "spins opposed in all of the Co2–Co3 pairs at 2.42 Å, none of the Co1–Co2 pairs at 2.44 Å, none of the Co3–Mn pairs at 2.51 Å and all of the Co1–Co3 pairs at 2.76 Å", "energy_meV_per_magnetic_atom": 269}]}, "structure": {"cell": {"a": 2.824, "c": 8.549}, "sites": [["Mn", "1a", 0, 0, 0], ["Co", "1d", 0.5, 0.5, 0.5], ["Co", "2g", 0, 0, 0.3367], ["Co", "2h", 0.5, 0.5, 0.1776]], "relaxed_in": "r²SCAN", "starting_structure": "a calculated one from the Alexandria database"}, "ground_state": {"method": "r²SCAN", "program": "dft", "energy_above_hull_meV_per_atom": 6}, "notes_on_the_results": {"notes": ["By their coarse meshes of k-points, the list's energies can be several meV off.", "The polarisation is averaged over about 0.1 eV, and is negative since it favours the minority spin.", "The crystal's relaxation moved far from the starting structure.", "This is the lowest state found from 30 collinear starts. The list's distances and energies, per Mn or Co atom, are from rougher runs with fewer k-points, on the structure relaxed from parallel spins. With the two compared states relaxed and with the full k-points, the best other state lies 176 meV per Mn or Co atom higher. The list leaves out further states, from +268 up."]}}